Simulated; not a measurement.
{"formula": "Cs2LiAl3F12", "space_group": "R-3m", "property": "spin–orbit splittings at the band edges", "method": {"name": "r²SCAN with spin–orbit coupling", "program": "dft", "known_error": "In our tests on 11 semiconductors with no atom heavier than tellurium, r²SCAN's split-off energies were typically 5% under the measured ones (in Carrier and Wei, arXiv:cond-mat/0403409), while its gaps are usually too narrow, and its spin splittings have had only one test against measurement (Sakano et al., arXiv:1205.3005)."}, "notes": ["The bands, and so the gap, were made self-consistent with spin–orbit coupling, with no atom moved.", "The crystal has an inversion, which with time reversal keeps every level twofold, so no band's spins are split.", "Coordinates of k are in the reciprocal axes of the conventional cell.", "The remaining notes are on the crystal's structure and ground state.", "The gap of a halide in r²SCAN is typically 25 to 35% too narrow, by our tests."], "values": {"r²SCAN_gap_without_the_coupling_eV": 8.32, "r²SCAN_gap_with_the_coupling_eV": 8.32, "valence_top_at": "near k = (0.23, 0, 1.32)", "conduction_bottom_at": "Γ", "valence_spin_splitting_meV": 0, "valence_spin_splitting_coefficient_α_eV_Å": 0, "conduction_spin_splitting_meV": 0, "conduction_spin_splitting_coefficient_α_eV_Å": 0}, "structure": {"cell": {"a": 6.974, "c": 17.488}, "sites": [["Cs", "6c", 0, 0, 0.373], ["Li", "3a", 0, 0, 0], ["Al", "9d", 0.5, 0, 0.5], ["F", "18h", 0.1255, 0.8745, 0.1821], ["F", "18h", 0.1385, 0.8615, 0.9317]], "relaxed_in": "r²SCAN", "starting_structure": "a measured one from the Crystallography Open Database"}, "ground_state": {"method": "r²SCAN", "program": "dft", "energy_above_hull_meV_per_atom": 0, "magnetic_order": "none"}, "notes_on_the_results": {"notes": ["Without the coupling, neither edge is a threefold level that lies clear of the other bands, so no split-off energy is given."]}, "run_times": {"this_property": ["r²SCAN+SOC single point with band energies (18 atoms, 50 k-points, with a search for the band edges over many further k-points): 15 s on 16 vCPUs (AMD EPYC)."]}}